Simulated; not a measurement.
{"formula": "AgIn5O8", "space_group": "F-43m", "property": "phonon spectrum", "method": {"name": "harmonic phonons by finite displacements in r²SCAN", "program": "The DFT code for the forces and phonopy 4.13 for the interpolation, with our own scripts for the force constants and sums", "known_error": "In our tests on crystals that r²SCAN makes metals without moments, the entropy at 298 K was typically 2% from the measured one and at worst 13% too low (13 crystals), the highest optical frequency at Γ, without any longitudinal shift, typically 4% and at worst 14% (14), and the zone's boundary wasn't tested."}, "notes": ["The force constants are from frozen waves at 3 distinct wavevectors, on a superlattice that is at least 13 Å across.", "The electrons are smeared by 0.15 eV, which weakens any anomaly that comes from the Fermi surface.", "The sums over the modes are given whether or not the crystal survives to each temperature, and leave out anharmonicity, thermal expansion and the electrons' part.", "The k-points can move a metal's low modes far: in our tests a denser mesh raised one by half in one metal, and made a large imaginary one real in another.", "An instability that the Fermi surface causes between the calculated wavevectors could be missed, as could a weak one to a uniform strain.", "The Debye temperature is that of a Debye spectrum with the same mean frequency, and can lie far from the usual one, which rests on the sound waves.", "The dispersion's lines are in the reciprocal axes of the conventional cell, and run from Γ up to the wave that doubles the primitive cell. A point with * is interpolated, which is least sure for the lowest branches, and can make a real mode imaginary.", "The remaining notes are on the crystal's structure and ground state.", "r²SCAN puts Cu's and Ag's filled d levels too high, so such a compound's gap is typically 0.8 to 1.5 eV too narrow, and can close."], "caution": "Some of these results are doubtful; see the notes after them.", "structure": {"cell": {"a": 9.195}, "sites": [["Ag", "4a", 0, 0, 0], ["In", "4c", 0.25, 0.25, 0.25], ["In", "16e", 0.6274, 0.6274, 0.6274], ["O", "16e", 0.3841, 0.3841, 0.3841], ["O", "16e", 0.8594, 0.8594, 0.8594]], "relaxed_in": "r²SCAN", "starting_structure": "a calculated one from the Alexandria database"}, "values": {"has_imaginary_modes": false, "highest_frequency_cm-1": 592, "optical_frequencies_at_gamma_cm-1": [70, 70, 70, 81, 81, 81, 133, 133, 133, 155, 155, 234, 234, 234, 286, 305, 305, 305, 325, 325, 346, 346, 346, 381, 381, 381, 412, 412, 412, 464, 464, 464, 466, 466, 521, 521, 521, 564, 592], "frequencies_at_zone_boundary_cm-1": {"L": [37, 37, 67, 77, 77, 82, 104, 104, 125, 125, 136, 161, 171, 171, 195, 212, 212, 266, 313, 313, 319, 349, 349, 350, 350, 371, 385, 385, 420, 431, 431, 450, 450, 463, 469, 469, 498, 513, 513, 532, 562, 583], "X": [44, 44, 76, 76, 84, 106, 111, 111, 121, 134, 153, 166, 171, 171, 183, 183, 225, 242, 306, 315, 339, 339, 360, 360, 364, 364, 385, 408, 430, 443, 443, 448, 452, 461, 467, 467, 506, 506, 509, 521, 566, 578]}, "dispersion_cm-1": {"(ζ, 0, 0)": {"ζ = 0": [0, 0, 0, 70, 70, 70, 81, 81, 81, 133, 133, 133, 155, 155, 234, 234, 234, 286, 305, 305, 305, 325, 325, 346, 346, 346, 381, 381, 381, 412, 412, 412, 464, 464, 464, 466, 466, 521, 521, 521, 564, 592], "ζ = 1/2*": [32, 32, 71, 71, 77, 88, 98, 99, 99, 123, 142, 142, 146, 172, 217, 217, 227, 267, 307, 318, 321, 321, 351, 353, 353, 373, 373, 395, 395, 426, 426, 432, 459, 462, 465, 465, 483, 517, 517, 525, 564, 587], "ζ = 1": [44, 44, 76, 76, 84, 106, 111, 111, 121, 134, 153, 166, 171, 171, 183, 183, 225, 242, 306, 315, 339, 339, 360, 360, 364, 364, 385, 408, 430, 443, 443, 448, 452, 461, 467, 467, 506, 506, 509, 521, 566, 578]}, "(ζ, ζ, 0)": {"ζ = 0": [0, 0, 0, 70, 70, 70, 81, 81, 81, 133, 133, 133, 155, 155, 234, 234, 234, 286, 305, 305, 305, 325, 325, 346, 346, 346, 381, 381, 381, 412, 412, 412, 464, 464, 464, 466, 466, 521, 521, 521, 564, 592], "ζ = 1/2*": [42, 55, 63, 73, 81, 87, 107, 110, 115, 123, 137, 149, 162, 176, 203, 210, 217, 261, 315, 320, 325, 332, 344, 353, 364, 366, 390, 391, 406, 429, 444, 446, 455, 456, 465, 472, 495, 512, 514, 528, 565, 583], "ζ = 1": [44, 44, 76, 76, 84, 106, 111, 111, 121, 134, 153, 166, 171, 171, 183, 183, 225, 242, 306, 315, 339, 339, 360, 360, 364, 364, 385, 408, 430, 443, 443, 448, 452, 461, 467, 467, 506, 506, 509, 521, 566, 578]}, "(ζ, ζ, ζ)": {"ζ = 0": [0, 0, 0, 70, 70, 70, 81, 81, 81, 133, 133, 133, 155, 155, 234, 234, 234, 286, 305, 305, 305, 325, 325, 346, 346, 346, 381, 381, 381, 412, 412, 412, 464, 464, 464, 466, 466, 521, 521, 521, 564, 592], "ζ = 1/4*": [26, 26, 68, 70, 71, 71, 96, 96, 102, 126, 126, 142, 163, 163, 221, 224, 224, 274, 312, 312, 312, 334, 334, 349, 349, 377, 383, 383, 389, 420, 420, 433, 459, 459, 466, 466, 481, 518, 518, 526, 564, 588], "ζ = 1/2": [37, 37, 67, 77, 77, 82, 104, 104, 125, 125, 136, 161, 171, 171, 195, 212, 212, 266, 313, 313, 319, 349, 349, 350, 350, 371, 385, 385, 420, 431, 431, 450, 450, 463, 469, 469, 498, 513, 513, 532, 562, 583]}}, "density_of_states": {"bin_width_cm-1": 40, "percent_of_modes": [2, 9, 11, 7, 7, 5, 2, 5, 10, 8, 6, 13, 7, 2, 5]}, "mean_frequency_cm-1": 301, "mean_frequency_by_element_cm-1": {"Ag": 88, "In": 165, "O": 412}, "debye_temperature_of_the_mean_frequency_K": 577, "widest_gap_cm-1": 30, "branch_groups": [{"branches": 17, "range_cm-1": [0, 234], "kinetic_energy_percent": {"In": 75, "Ag": 17}}, {"branches": 1, "range_cm-1": [242, 286], "kinetic_energy_percent": {"In": 93}}, {"branches": 22, "range_cm-1": [305, 532], "kinetic_energy_percent": {"O": 94}}, {"branches": 1, "range_cm-1": [562, 567], "kinetic_energy_percent": {"O": 97}}, {"branches": 1, "range_cm-1": [578, 592], "kinetic_energy_percent": {"O": 98}}], "zero_point_energy_meV_per_atom": 55.9, "vibrational_free_energy_meV_per_atom": {"50 K": 55, "100 K": 53, "200 K": 41, "298 K": 20, "600 K": -80, "1000 K": -270}, "vibrational_entropy_J_per_K_mol_atoms": {"50 K": 2.6, "100 K": 7.2, "200 K": 16.2, "298 K": 23.6, "600 K": 39.2, "1000 K": 51.5}, "isochoric_heat_capacity_J_per_K_mol_atoms": {"50 K": 4.4, "100 K": 9.3, "200 K": 16.7, "298 K": 20.4, "600 K": 23.6, "1000 K": 24.4}, "isochoric_specific_heat_at_298_K_J_per_g_K": 0.352, "mean_on_site_force_constant_N_per_m": {"Ag": 72, "In": 247, "O": 170}, "rms_displacement_along_one_axis_at_298_K_Å": {"Ag": 0.13, "In": 0.084, "O": 0.09}, "rms_displacement_along_one_axis_at_0_K_Å": {"Ag": 0.047, "In": 0.035, "O": 0.055}}, "ground_state": {"method": "r²SCAN", "program": "dft", "energy_above_hull_meV_per_atom": 113, "magnetic_order": "none"}, "notes_on_the_results": {"notes": ["The zone's boundary is listed only where a wave doubles the cell. The softest mode there has 55% of its kinetic energy on In, 34% on Ag and 11% on O, and moves the atoms mostly across the wavevector. Ag moves furthest.", "It's calculated as a metal, without LO–TO splitting, so if the real crystal has a gap, the top of each band of modes may be too low."]}, "run_times": {"this_property": ["r²SCAN single point (14 atoms, 6×6×6 k-mesh): 18 s on 4 vCPUs (Intel Xeon).", "r²SCAN single point, 24 runs: from 8 s (14 atoms, 6×6×6 k-mesh) to 56 s (28 atoms, 108 k-points) on 16 vCPUs, summing to 13 min.", "phonopy, phonon spectrum and thermal properties from given force constants (14 atoms): 2 s on 4 vCPUs (Intel Xeon).", "phonopy, phonon density of states from given force constants (14 atoms): 1 s on 4 vCPUs (Intel Xeon).", "phonopy, phonon dispersion from given force constants (14 atoms): 2 s on 4 vCPUs (Intel Xeon).", "Together these used 3.4 vCPU-hours."]}}